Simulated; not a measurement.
{"formula": "Bi25GaO39", "space_group": "P1", "property": "electric field gradients and quadrupole couplings", "method": {"name": "r²SCAN", "program": "dft", "known_error": "In our tests on 74 crystals, 83 quadrupole couplings of various elements lay typically 10% from the measured ones, and within 25% four times in five, though small ones can be far off."}, "notes": ["The gradients are for atoms at rest. Vzz is the tensor's principal value of largest size. A coupling is the size of eQVzz/h, for the isotope's tabulated quadrupole moment Q (Stone, IAEA, INDC(NDS)-0833, 2021, and for Bi arXiv:2503.19488). A site's number counts its element's sites in the structure's order. The gradients are calculated with harder PAW data than usual, which can change the gradients at elements other than Bi by about a tenth.", "Spin–orbit coupling is left out, which can move the gradients at and beside Bi. In our tests it moved some heavy elements' by next to nothing, and Bi's in Bi₂Se₃ by over half.", "The remaining notes are on the crystal's structure and ground state.", "With spin–orbit coupling a gap in r²SCAN is usually too narrow, so it needn't be nearer the real one than the gap without."], "caution": "Some of these results are doubtful; see the notes after them.", "values": {"sites": {"Bi1": {"Vzz_1e21_V_per_m2": -63.2, "asymmetry": 0.13, "Vzz_axis": "at 17° to its shortest bond (to O)", "isotope": "209Bi", "quadrupole_coupling_size_MHz": 645, "highest_NQR_line_MHz": 107}, "Bi2": {"Vzz_1e21_V_per_m2": -59.6, "asymmetry": 0.28, "Vzz_axis": "at 26° to its shortest bond (to O)", "isotope": "209Bi", "quadrupole_coupling_size_MHz": 608, "highest_NQR_line_MHz": 101}, "Bi3": {"Vzz_1e21_V_per_m2": -61.6, "asymmetry": 0.28, "Vzz_axis": "at 25° to its shortest bond (to O)", "isotope": "209Bi", "quadrupole_coupling_size_MHz": 629, "highest_NQR_line_MHz": 104}, "Bi4": {"Vzz_1e21_V_per_m2": -59.3, "asymmetry": 0.35, "Vzz_axis": "at 21° to its shortest bond (to O)", "isotope": "209Bi", "quadrupole_coupling_size_MHz": 605, "highest_NQR_line_MHz": 99.8}, "Bi5": {"Vzz_1e21_V_per_m2": -67.6, "asymmetry": 0.22, "Vzz_axis": "at 18° to its shortest bond (to O)", "isotope": "209Bi", "quadrupole_coupling_size_MHz": 690, "highest_NQR_line_MHz": 115}, "Bi6": {"Vzz_1e21_V_per_m2": -60.6, "asymmetry": 0.58, "Vzz_axis": "at 39° to its shortest bond (to O)", "isotope": "209Bi", "quadrupole_coupling_size_MHz": 618, "highest_NQR_line_MHz": 100}, "Bi7": {"Vzz_1e21_V_per_m2": -52.4, "asymmetry": 0.14, "Vzz_axis": "at 56° to its shortest bond (to O)", "isotope": "209Bi", "quadrupole_coupling_size_MHz": 535, "highest_NQR_line_MHz": 89.0}, "Bi8": {"Vzz_1e21_V_per_m2": -58.4, "asymmetry": 0.59, "Vzz_axis": "at 41° to its shortest bond (to O)", "isotope": "209Bi", "quadrupole_coupling_size_MHz": 596, "highest_NQR_line_MHz": 96.5}, "Bi9": {"Vzz_1e21_V_per_m2": -66.8, "asymmetry": 0.21, "Vzz_axis": "at 18° to its shortest bond (to O)", "isotope": "209Bi", "quadrupole_coupling_size_MHz": 682, "highest_NQR_line_MHz": 113}, "Bi10": {"Vzz_1e21_V_per_m2": -69.4, "asymmetry": 0.12, "Vzz_axis": "at 17° to its shortest bond (to O)", "isotope": "209Bi", "quadrupole_coupling_size_MHz": 708, "highest_NQR_line_MHz": 118}, "Bi11": {"Vzz_1e21_V_per_m2": -65.3, "asymmetry": 0.23, "Vzz_axis": "at 20° to its shortest bond (to O)", "isotope": "209Bi", "quadrupole_coupling_size_MHz": 666, "highest_NQR_line_MHz": 111}, "Bi12": {"Vzz_1e21_V_per_m2": -53.2, "asymmetry": 0.06, "Vzz_axis": "at 29° to its shortest bond (to O)", "isotope": "209Bi", "quadrupole_coupling_size_MHz": 543, "highest_NQR_line_MHz": 90.4}, "Bi13": {"Vzz_1e21_V_per_m2": -47.6, "asymmetry": 0.3, "Vzz_axis": "at 29° to its shortest bond (to O)", "isotope": "209Bi", "quadrupole_coupling_size_MHz": 486, "highest_NQR_line_MHz": 80.4}, "Bi14": {"Vzz_1e21_V_per_m2": -55.1, "asymmetry": 0.14, "Vzz_axis": "at 27° to its shortest bond (to O)", "isotope": "209Bi", "quadrupole_coupling_size_MHz": 562, "highest_NQR_line_MHz": 93.5}, "Bi15": {"Vzz_1e21_V_per_m2": -62.2, "asymmetry": 0.39, "Vzz_axis": "at 23° to its shortest bond (to O)", "isotope": "209Bi", "quadrupole_coupling_size_MHz": 635, "highest_NQR_line_MHz": 105}, "Bi16": {"Vzz_1e21_V_per_m2": -58.9, "asymmetry": 0.29, "Vzz_axis": "at 25° to its shortest bond (to O)", "isotope": "209Bi", "quadrupole_coupling_size_MHz": 601, "highest_NQR_line_MHz": 99.4}, "Bi17": {"Vzz_1e21_V_per_m2": -60.2, "asymmetry": 0.42, "Vzz_axis": "at 30° to its shortest bond (to O)", "isotope": "209Bi", "quadrupole_coupling_size_MHz": 614, "highest_NQR_line_MHz": 101}, "Bi18": {"Vzz_1e21_V_per_m2": -65.8, "asymmetry": 0.1, "Vzz_axis": "at 17° to its shortest bond (to O)", "isotope": "209Bi", "quadrupole_coupling_size_MHz": 672, "highest_NQR_line_MHz": 112}, "Bi19": {"Vzz_1e21_V_per_m2": -65.2, "asymmetry": 0.12, "Vzz_axis": "at 17° to its shortest bond (to O)", "isotope": "209Bi", "quadrupole_coupling_size_MHz": 665, "highest_NQR_line_MHz": 111}, "Bi20": {"Vzz_1e21_V_per_m2": -63.6, "asymmetry": 0.23, "Vzz_axis": "at 19° to its shortest bond (to O)", "isotope": "209Bi", "quadrupole_coupling_size_MHz": 649, "highest_NQR_line_MHz": 108}, "Bi21": {"Vzz_1e21_V_per_m2": -66.9, "asymmetry": 0.08, "Vzz_axis": "at 17° to its shortest bond (to O)", "isotope": "209Bi", "quadrupole_coupling_size_MHz": 682, "highest_NQR_line_MHz": 114}, "Bi22": {"Vzz_1e21_V_per_m2": -61.0, "asymmetry": 0.7, "Vzz_axis": "at 39° to its shortest bond (to O)", "isotope": "209Bi", "quadrupole_coupling_size_MHz": 623, "highest_NQR_line_MHz": 99.6}, "Bi23": {"Vzz_1e21_V_per_m2": -62.1, "asymmetry": 0.25, "Vzz_axis": "at 20° to its shortest bond (to O)", "isotope": "209Bi", "quadrupole_coupling_size_MHz": 634, "highest_NQR_line_MHz": 105}, "Bi24": {"Vzz_1e21_V_per_m2": -71.9, "asymmetry": 0.06, "Vzz_axis": "at 15° to its shortest bond (to O)", "isotope": "209Bi", "quadrupole_coupling_size_MHz": 733, "highest_NQR_line_MHz": 122}, "Bi25": {"Vzz_1e21_V_per_m2": -65.3, "asymmetry": 0.13, "Vzz_axis": "at 21° to its shortest bond (to O)", "isotope": "209Bi", "quadrupole_coupling_size_MHz": 666, "highest_NQR_line_MHz": 111}, "Ga": {"Vzz_1e21_V_per_m2": -1.93, "asymmetry": 0.34, "isotope": "69Ga", "quadrupole_coupling_size_MHz": 7.96, "highest_NQR_line_MHz": 4.06}, "O1": {"Vzz_1e21_V_per_m2": 6.46, "asymmetry": 0.66, "isotope": "17O", "quadrupole_coupling_size_MHz": 4.0, "highest_NQR_line_MHz": 1.12}, "O2": {"Vzz_1e21_V_per_m2": 6.11, "asymmetry": 0.62, "isotope": "17O", "quadrupole_coupling_size_MHz": 3.78, "highest_NQR_line_MHz": 1.07}, "O3": {"Vzz_1e21_V_per_m2": 6.8, "asymmetry": 0.65, "isotope": "17O", "quadrupole_coupling_size_MHz": 4.21, "highest_NQR_line_MHz": 1.18}, "O4": {"Vzz_1e21_V_per_m2": 7.11, "asymmetry": 0.27, "isotope": "17O", "quadrupole_coupling_size_MHz": 4.4, "highest_NQR_line_MHz": 1.3}, "O5": {"Vzz_1e21_V_per_m2": 6.14, "asymmetry": 0.78, "isotope": "17O", "quadrupole_coupling_size_MHz": 3.8, "highest_NQR_line_MHz": 1.04}, "O6": {"Vzz_1e21_V_per_m2": 6.08, "asymmetry": 0.79, "isotope": "17O", "quadrupole_coupling_size_MHz": 3.76, "highest_NQR_line_MHz": 1.03}, "O7": {"Vzz_1e21_V_per_m2": 6.32, "asymmetry": 0.64, "isotope": "17O", "quadrupole_coupling_size_MHz": 3.91, "highest_NQR_line_MHz": 1.1}, "O8": {"Vzz_1e21_V_per_m2": -5.66, "asymmetry": 0.11, "isotope": "17O", "quadrupole_coupling_size_MHz": 3.5, "highest_NQR_line_MHz": 1.05}, "O9": {"Vzz_1e21_V_per_m2": 6.4, "asymmetry": 0.72, "isotope": "17O", "quadrupole_coupling_size_MHz": 3.96, "highest_NQR_line_MHz": 1.1}, "O10": {"Vzz_1e21_V_per_m2": 6.36, "asymmetry": 0.42, "isotope": "17O", "quadrupole_coupling_size_MHz": 3.94, "highest_NQR_line_MHz": 1.14}, "O11": {"Vzz_1e21_V_per_m2": 7.95, "asymmetry": 0.71, "isotope": "17O", "quadrupole_coupling_size_MHz": 4.92, "highest_NQR_line_MHz": 1.37}, "O12": {"Vzz_1e21_V_per_m2": 6.05, "asymmetry": 0.6, "isotope": "17O", "quadrupole_coupling_size_MHz": 3.74, "highest_NQR_line_MHz": 1.06}, "O13": {"Vzz_1e21_V_per_m2": 7.48, "asymmetry": 0.81, "isotope": "17O", "quadrupole_coupling_size_MHz": 4.63, "highest_NQR_line_MHz": 1.26}, "O14": {"Vzz_1e21_V_per_m2": 5.81, "asymmetry": 0.84, "isotope": "17O", "quadrupole_coupling_size_MHz": 3.6, "highest_NQR_line_MHz": 0.976}, "O15": {"Vzz_1e21_V_per_m2": -6.46, "asymmetry": 0.38, "isotope": "17O", "quadrupole_coupling_size_MHz": 4.0, "highest_NQR_line_MHz": 1.17}, "O16": {"Vzz_1e21_V_per_m2": -5.74, "asymmetry": 0.47, "isotope": "17O", "quadrupole_coupling_size_MHz": 3.55, "highest_NQR_line_MHz": 1.02}, "O17": {"Vzz_1e21_V_per_m2": -6.37, "asymmetry": 0.04, "isotope": "17O", "quadrupole_coupling_size_MHz": 3.94, "highest_NQR_line_MHz": 1.18}, "O18": {"Vzz_1e21_V_per_m2": 6.14, "asymmetry": 0.76, "isotope": "17O", "quadrupole_coupling_size_MHz": 3.8, "highest_NQR_line_MHz": 1.05}, "O19": {"Vzz_1e21_V_per_m2": 7.45, "asymmetry": 0.24, "isotope": "17O", "quadrupole_coupling_size_MHz": 4.61, "highest_NQR_line_MHz": 1.37}, "O20": {"Vzz_1e21_V_per_m2": 6.55, "asymmetry": 0.74, "isotope": "17O", "quadrupole_coupling_size_MHz": 4.06, "highest_NQR_line_MHz": 1.12}, "O21": {"Vzz_1e21_V_per_m2": 5.67, "asymmetry": 0.81, "isotope": "17O", "quadrupole_coupling_size_MHz": 3.51, "highest_NQR_line_MHz": 0.957}, "O22": {"Vzz_1e21_V_per_m2": 7.23, "asymmetry": 0.83, "isotope": "17O", "quadrupole_coupling_size_MHz": 4.48, "highest_NQR_line_MHz": 1.22}, "O23": {"Vzz_1e21_V_per_m2": 4.1, "asymmetry": 0.63, "isotope": "17O", "quadrupole_coupling_size_MHz": 2.54, "highest_NQR_line_MHz": 0.713}, "O24": {"Vzz_1e21_V_per_m2": 4.45, "asymmetry": 0.54, "isotope": "17O", "quadrupole_coupling_size_MHz": 2.76, "highest_NQR_line_MHz": 0.786}, "O25": {"Vzz_1e21_V_per_m2": 6.08, "asymmetry": 0.76, "isotope": "17O", "quadrupole_coupling_size_MHz": 3.77, "highest_NQR_line_MHz": 1.04}, "O26": {"Vzz_1e21_V_per_m2": 6.66, "asymmetry": 0.75, "isotope": "17O", "quadrupole_coupling_size_MHz": 4.13, "highest_NQR_line_MHz": 1.14}, "O27": {"Vzz_1e21_V_per_m2": 6.07, "asymmetry": 0.83, "isotope": "17O", "quadrupole_coupling_size_MHz": 3.76, "highest_NQR_line_MHz": 1.02}, "O28": {"Vzz_1e21_V_per_m2": 6.06, "asymmetry": 0.87, "isotope": "17O", "quadrupole_coupling_size_MHz": 3.75, "highest_NQR_line_MHz": 1.01}, "O29": {"Vzz_1e21_V_per_m2": -6.32, "asymmetry": 0.36, "isotope": "17O", "quadrupole_coupling_size_MHz": 3.91, "highest_NQR_line_MHz": 1.15}, "O30": {"Vzz_1e21_V_per_m2": 4.19, "asymmetry": 0.55, "isotope": "17O", "quadrupole_coupling_size_MHz": 2.59, "highest_NQR_line_MHz": 0.738}, "O31": {"Vzz_1e21_V_per_m2": 6.04, "asymmetry": 0.66, "isotope": "17O", "quadrupole_coupling_size_MHz": 3.74, "highest_NQR_line_MHz": 1.05}, "O32": {"Vzz_1e21_V_per_m2": 5.92, "asymmetry": 0.8, "isotope": "17O", "quadrupole_coupling_size_MHz": 3.67, "highest_NQR_line_MHz": 1.0}, "O33": {"Vzz_1e21_V_per_m2": 6.55, "asymmetry": 0.68, "isotope": "17O", "quadrupole_coupling_size_MHz": 4.05, "highest_NQR_line_MHz": 1.13}, "O34": {"Vzz_1e21_V_per_m2": 5.99, "asymmetry": 0.65, "isotope": "17O", "quadrupole_coupling_size_MHz": 3.7, "highest_NQR_line_MHz": 1.04}, "O35": {"Vzz_1e21_V_per_m2": -5.82, "asymmetry": 0.24, "isotope": "17O", "quadrupole_coupling_size_MHz": 3.6, "highest_NQR_line_MHz": 1.07}, "O36": {"Vzz_1e21_V_per_m2": -6.4, "asymmetry": 0.08, "isotope": "17O", "quadrupole_coupling_size_MHz": 3.96, "highest_NQR_line_MHz": 1.19}, "O37": {"Vzz_1e21_V_per_m2": -6.67, "asymmetry": 0.16, "isotope": "17O", "quadrupole_coupling_size_MHz": 4.13, "highest_NQR_line_MHz": 1.23}, "O38": {"Vzz_1e21_V_per_m2": 6.62, "asymmetry": 0.72, "isotope": "17O", "quadrupole_coupling_size_MHz": 4.1, "highest_NQR_line_MHz": 1.14}, "O39": {"Vzz_1e21_V_per_m2": 4.31, "asymmetry": 0.66, "isotope": "17O", "quadrupole_coupling_size_MHz": 2.67, "highest_NQR_line_MHz": 0.747}}}, "structure": {"cell": {"a": 8.879, "b": 8.917, "c": 14.404, "alpha": 90.49, "beta": 90.35, "gamma": 109.78}, "sites": [["Bi", "1a", 0, 0, 0], ["Bi", "1a", -0.0093, 0.3274, 0.5182], ["Bi", "1a", 0.0312, 0.6745, 0.6737], ["Bi", "1a", 0.094, 0.6238, 0.9245], ["Bi", "1a", 0.1637, 0.8296, 0.1884], ["Bi", "1a", 0.2048, 0.1954, 0.3286], ["Bi", "1a", 0.2458, 0.0747, 0.5759], ["Bi", "1a", 0.2575, 0.734, 0.435], ["Bi", "1a", 0.2844, 0.4213, 0.7579], ["Bi", "1a", 0.3459, 0.0473, 0.8391], ["Bi", "1a", 0.3502, 0.3806, 0.0089], ["Bi", "1a", 0.4443, 0.594, 0.237], ["Bi", "1a", 0.4908, 0.8289, 0.6709], ["Bi", "1a", 0.4948, 0.4823, 0.5016], ["Bi", "1a", 0.5032, 0.8379, 0.0175], ["Bi", "1a", 0.5411, 0.1866, 0.167], ["Bi", "1a", 0.593, 0.1214, 0.4161], ["Bi", "1a", 0.6543, 0.3284, 0.6891], ["Bi", "1a", 0.7102, 0.6765, 0.8521], ["Bi", "1a", 0.7547, 0.257, 0.9379], ["Bi", "1a", 0.7982, 0.9295, 0.247], ["Bi", "1a", 0.8206, 0.867, 0.5095], ["Bi", "1a", 0.8438, 0.5477, 0.3373], ["Bi", "1a", 0.9154, 0.0828, 0.7451], ["Bi", "1a", 0.9961, 0.3606, 0.1574], ["Ga", "1a", 0.7668, 0.6047, 0.0902], ["O", "1a", 0.0086, 0.1058, 0.2107], ["O", "1a", 0.0166, 0.6088, 0.4567], ["O", "1a", 0.09, 0.3192, 0.0326], ["O", "1a", 0.1558, 1.0021, 0.7067], ["O", "1a", 0.1846, 0.6669, 0.7815], ["O", "1a", 0.1971, 0.1494, 0.9042], ["O", "1a", 0.211, 0.6635, 0.2725], ["O", "1a", 0.2583, 0.7239, 0.5929], ["O", "1a", 0.2652, 0.8326, 0.9738], ["O", "1a", 0.274, 0.3154, 0.5927], ["O", "1a", 0.2945, 0.357, 0.2209], ["O", "1a", 0.3094, 0.035, 0.2794], ["O", "1a", 0.3195, 0.5284, 0.4202], ["O", "1a", 0.3334, 0.5278, 0.9015], ["O", "1a", 0.3853, 0.6059, 0.0924], ["O", "1a", 0.4484, 0.2858, 0.4044], ["O", "1a", 0.4572, 0.2952, 0.7886], ["O", "1a", 0.4773, 0.9274, 0.148], ["O", "1a", 0.4813, 0.0995, 0.604], ["O", "1a", 0.4893, 0.5909, 0.7082], ["O", "1a", 0.52, 0.1123, 0.9623], ["O", "1a", 0.5749, 0.8025, 0.537], ["O", "1a", 0.652, 0.5077, 0.1947], ["O", "1a", 0.6656, 0.5053, 0.9823], ["O", "1a", 0.6897, 0.6434, 0.404], ["O", "1a", 0.688, 0.1842, 0.2799], ["O", "1a", 0.7022, 0.1613, 0.7723], ["O", "1a", 0.7578, 0.3299, 0.4711], ["O", "1a", 0.7689, 0.2241, 0.0926], ["O", "1a", 0.7829, 0.819, 0.0941], ["O", "1a", 0.7695, 0.8501, 0.7222], ["O", "1a", 0.8127, 0.5292, 0.7844], ["O", "1a", 0.8247, 0.0418, 0.919], ["O", "1a", 0.8202, 0.0214, 0.4028], ["O", "1a", 0.8837, 0.0989, 0.5922], ["O", "1a", 0.9582, 0.7959, 0.2854], ["O", "1a", 0.9575, 0.7942, 0.9038], ["O", "1a", 0.9662, 0.4203, 0.6475], ["O", "1a", 0.972, 0.5912, 0.0987]], "relaxed_in": "r²SCAN", "starting_structure": "a calculated one from the Materials Project"}, "ground_state": {"method": "r²SCAN", "program": "dft", "energy_above_hull_meV_per_atom": 3, "magnetic_order": "none"}, "notes_on_the_results": {"notes": ["By Löwdin's projections, Bi10's p orbital along the axis of Vzz holds 0.68 electrons, and the two across it 0.53 each on average; Bi24's p orbital along the axis of Vzz holds 0.68 electrons, and the two across it 0.53 each on average; Bi5's p orbital along the axis of Vzz holds 0.68 electrons, and the two across it 0.53 each on average. These counts move charge from anions to cations, so they compare only between sites with like neighbours, and to about 0.03 electron. In our tests an imbalance of under 0.2 electron followed the gradient poorly.", "Where the asymmetry is near 1, Vzz's sign and axis say little.", "The remaining notes are on the crystal's structure and ground state.", "The ground state's band edges weren't searched for again with spin–orbit coupling, so its gap with that may be too wide.", "Without spin–orbit coupling, a wide gap in r²SCAN of an oxide of Bi is typically within about 10% of the measured edge of absorption."]}, "run_times": {"this_property": ["r²SCAN single point with electric field gradients (65 atoms, 48 k-points, 800 eV cutoff): 13 min on 16 vCPUs (AMD EPYC).", "r²SCAN single point (65 atoms, 48 k-points): 3.2 min on 16 vCPUs (AMD EPYC).", "Together these used 4.2 vCPU-hours."]}}